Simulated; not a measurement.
{"material": "amorphous Si₇₀C₁₇B₁₃ at 2.314 g/cm³", "nominal_atomic_percent": {"B": 13.0, "C": 17.0, "Si": 70.0}, "how_its_cells_were_made": "Learned potentials (NEPs) cooled 6 melts of about 100 atoms (starting temperature 2800 to 3400 K) at 6.2 to 25 K/ps, at the stated density. Of several coolings of each, the amorphous one of lowest energy was annealed by the learned potential PET-MAD. The amorphous ones were 4 from NEP89 and 2 from the NEP fitted to PBEsol. VASP, in r²SCAN+rVV10 without spin, then relaxed each glass's atoms at 0 K. Springs hindered gas molecules from forming while it was hot. The density is an input. So fast a quench leaves far more dangling bonds than a real film has, and the composition may really crystallise or unmix.", "cell": "Number 6 of 6. One cell's values scatter about the glass's.", "atoms_in_the_cell": {"B": 14, "C": 17, "Si": 71}, "structure": {"method": "A learned potential's quench, last relaxed in r²SCAN+rVV10 by our DFT code.", "cubic_cell_side_angstrom": 11.902, "positions_angstrom": {"B": [[7.93, 10.07, 4.67], [9.24, 7.84, 4.13], [0.56, 11.16, 3.39], [10.94, 9.99, 10.64], [9.11, 1.44, 2.57], [5.47, 9.26, 6.28], [4.45, 8.69, 7.48], [10.75, 8.83, 7.7], [8.24, 6.44, 2.12], [7.93, 7.76, 10.08], [8.95, 1.78, 9.57], [2.81, 6.17, 5.58], [4.55, 10.38, 7.47], [6.77, 3.01, 6.47]], "C": [[8.53, 8.73, 5.23], [9.24, 1.27, 8.22], [10.74, 6.48, 10.03], [8.55, 10.23, 1.63], [8.62, 6.46, 3.65], [10.48, 8.45, 3.38], [11.26, 11.54, 10.12], [8.2, 0.69, 5.36], [8.49, 11.28, 5.45], [6.37, 2.88, 4.85], [10.4, 0.9, 3.36], [6.95, 8.54, 11.15], [10.99, 11.57, 3.18], [9.1, 7.12, 0.99], [9.72, 9.96, 8.11], [1.19, 10.07, 4.3], [11.28, 9.26, 6.26]], "Si": [[7.06, 7.99, 6.21], [5.19, 8.02, 11.19], [11.32, 3.06, 11.88], [11.34, 5.23, 6.68], [4.23, 7.49, 9.07], [0.87, 4.17, 8.25], [4.5, 5.17, 8.7], [3.02, 2.42, 6.37], [10.12, 0.94, 11.05], [1.17, 0.33, 10.13], [8.73, 0.2, 0.98], [2.87, 10.58, 10.26], [10.79, 7.44, 1.78], [6.04, 8.05, 2.62], [3.64, 5.42, 3.92], [11.89, 8.55, 4.64], [2.0, 7.99, 0.88], [8.11, 4.23, 11.74], [6.87, 6.51, 4.34], [7.87, 8.58, 0.9], [6.59, 0.23, 0.1], [3.57, 8.05, 5.72], [11.34, 1.9, 4.72], [4.69, 11.17, 5.65], [5.53, 1.45, 10.31], [4.77, 2.64, 1.93], [0.77, 10.5, 6.11], [2.86, 4.76, 7.05], [7.42, 1.56, 3.9], [11.61, 8.2, 9.81], [1.8, 5.76, 11.69], [1.87, 0.39, 2.36], [5.01, 11.19, 9.26], [5.72, 0.33, 2.29], [11.82, 5.59, 2.91], [2.77, 3.51, 2.92], [5.24, 1.7, 5.99], [2.56, 9.58, 7.32], [3.76, 10.9, 2.27], [3.09, 9.9, 4.31], [6.71, 4.45, 8.03], [5.81, 4.39, 3.84], [0.84, 6.35, 5.0], [10.19, 6.74, 8.15], [1.6, 1.64, 0.24], [9.67, 4.84, 3.51], [3.85, 2.49, 11.65], [7.33, 3.0, 9.88], [11.77, 9.21, 0.58], [2.05, 8.49, 9.33], [9.51, 9.96, 6.27], [9.02, 9.53, 9.79], [10.02, 3.65, 5.53], [3.73, 4.69, 10.88], [10.27, 10.03, 2.38], [1.79, 1.94, 4.3], [1.14, 4.23, 1.44], [11.89, 0.68, 6.71], [9.44, 3.27, 1.62], [0.02, 5.02, 10.34], [8.55, 2.01, 6.66], [10.39, 11.72, 8.36], [7.07, 10.27, 2.89], [6.72, 5.1, 1.54], [3.8, 7.09, 2.27], [1.45, 1.83, 8.14], [9.1, 6.44, 11.09], [4.89, 6.04, 0.47], [6.88, 10.34, 10.53], [3.64, 9.56, 0.29], [7.76, 6.79, 8.23]]}}, "density": {"method": "It's an input.", "g_per_cm3": 2.31}, "pressure": {"method": "The static pressure at that density, in r²SCAN+rVV10 by our DFT code.", "known_error": "It was within 1.5 GPa of VASP's in 19 films. It depends on the quench, and isn't a prediction of a deposited film's stress.", "gpa": -3.8}, "thermal_conductivity": {"method": "Calculated by the harmonic theory of Allen and Feldman, in r²SCAN+rVV10 without spin, by our plane-wave PAW DFT code. That relaxed the cell's atoms again at its volume, to 0.003 eV/Å, and found its force constants by perturbation theory, at 500 eV and the k-point (¼, ¼, ¼). They were interpolated to 4×4×4 wavevectors. The long-ranged forces of the Born charges are left out in this cell, where the filled and empty levels at that k-point, which may be a defect's, lie within 0.5 eV, and the levels there are smeared by 0.05 eV. A mode's diffusivity sums its couplings to the others by the heat flux, and we gave that sum's delta function a Gaussian's standard deviation of 1.2 meV, which is four spacings of the lower half of the modes. The modes have Bose–Einstein statistics, and the structure is frozen at every temperature. Anharmonicity, the long free paths of sound waves, any electrons' heat and a film's interfaces are left out.", "known_error": "It failed its check, and can read far too low. For 17 films of silicon nitride, silicon and carbon at room temperature, it gave a median 0.7 of the measured value, and 0.4 to 1.0 for eight in ten. It told them apart no better than one constant does. Hydrogenated silicon came out at a third of the measured value, and a bulk diamond-like carbon at under a tenth. Three carbon films read 0.8 to 1.5 at room temperature, and 0.4 to 0.9 at 100 K.", "cautions": ["Some of these results are doubtful; see the notes after them."], "at_300_k_w_per_m_k": 0.797, "along_x_y_and_z_at_300_k_w_per_m_k": [0.753, 0.824, 0.814], "by_temperature_w_per_m_k": {"100 K": 0.448, "150 K": 0.611, "200 K": 0.705, "250 K": 0.762, "300 K": 0.797, "400 K": 0.836, "500 K": 0.856, "600 K": 0.868}, "notes_on_the_results": {"cautions": ["In this cell, halving or doubling the Gaussian changes the value at 100 K by 15%."]}}, "run_times": ["r²SCAN+rVV10 relaxation, perturbation theory and Allen–Feldman sums in our DFT code (102 atoms): 646 s on 16 vCPUs (AMD EPYC)."]}